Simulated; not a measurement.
{"formula": "Cs3As", "space_group": "P6_3cm", "property": "relaxed structure and ground state", "method": {"name": "rev-vdW-DF2", "program": "VASP 6.6.1", "in_general": "The crystal is relaxed with density functional theory in VASP, a plane-wave PAW code, using rev-vdW-DF2, a nonlocal van der Waals functional, with spin. DFT starts from a learned potential's guess (PET-MAD or PET-OMat) where that lies near the starting structure, and from the starting structure too where the guess goes far. A few collinear magnetic orders are tried wherever a moment survives, and the relaxation keeps the starting symmetry unless such an order lowers it. All this is at 0 K, for perfectly ordered crystals, without zero-point energy, spin–orbit coupling or a Hubbard U. VASP gives the energies, forces and stresses, and our own optimiser moves the atoms and the cell, with the stress corrected for the finite cutoff."}, "structure": {"cell": {"a": 10.726, "c": 11.158}, "sites": [["Cs", "2a", 0, 0, 0], ["Cs", "4b", "1/3", "2/3", 0.1448], ["Cs", "6c", 0.2874, 0, 0.2511], ["Cs", "6c", 0.3727, 0, 0.9204], ["As", "6c", 0.3265, 0, 0.5849]], "relaxed_in": "rev-vdW-DF2", "starting_structure": "a measured one from the Crystallography Open Database", "before_relaxation": {"space_group": "P6_3cm", "cell": {"a": 10.783, "c": 11.147}, "sites": [["Cs", "2a", 0, 0, 0], ["Cs", "4b", "1/3", "2/3", 0.1258], ["Cs", "6c", 0.2957, 0, 0.2427], ["Cs", "6c", 0.3669, 0, 0.9112], ["As", "6c", 0.3284, 0, 0.5773]]}}, "values": {"volume_Å3_per_atom": 46.32, "density_g_per_cm3": 4.24, "formation_energy_eV_per_atom": -0.355, "band_gap_eV": 0.0, "magnetic_order": "none"}, "measured": ["Measured at an unlisted temperature: a = 10.783 Å and c = 11.147 Å (Hirt and Deiseroth, Zeitschrift für Kristallographie - New Crystal Structures 218, 6, 2003; COD 8100296). The relaxed volume is 1.0% smaller. In the measured cell, the relaxed fractional coordinates put every atom within 0.11 Å of its measured place."], "notes_on_the_results": {"notes": ["Relaxed Cs₃As: space group P6_3cm, 24 atoms in the primitive cell, 46.32 Å³ per atom, 4.24 g/cm³", "Neighbours: Cs1 has 3 As at 3.63 Å [CsAs₃, with angles of 113°]. Cs2 has 3 As at 3.67 Å [CsAs₃, with angles of 117°]. Cs3 has 3 As (1 at 3.75 and 2 at 3.80 Å) and 1 Cs at 3.80 Å [CsAs₃, with angles of 106 and 122°; 1 more As at 4.54 Å]. Cs4 has 4 As (1 at 3.71, 1 at 3.78 and 2 at 4.20 Å) and 7 Cs at 3.80 to 4.21 Å [CsAs₄ tetrahedron, uneven bonds, angles 93 to 127°]. As has 10 Cs at 3.63 to 4.20 Å.", "Formation energy: −0.355 eV per atom, from bcc Cs (space group Im-3m) and grey As (space group R-3m).", "Magnetism: no moments survive from a start with parallel spins.", "Band gap (rev-vdW-DF2): none, or under 0.05 eV, as the valence and conduction bands touch or nearly do. The density of states at the Fermi level, averaged over about 0.1 eV, is 0.06 per eV per atom."]}, "run_times": {"this_calculation": ["VASP, rev-vdW-DF2 single point (24 atoms, 2×2×2 k-mesh, spin-polarised, light settings): 2.8 min on 32 vCPUs (AMD EPYC).", "The learned potential PET-OMat, finite-difference Hessian to precondition DFT's relaxation, 2 runs (24 atoms): 9 to 12 s each on 4 vCPUs (AMD EPYC).", "VASP, rev-vdW-DF2 relaxation, 2 runs (24 atoms): 11 min (3×3×3 k-mesh, 4 steps) and 15 min (4×4×4 k-mesh, 3 steps) on 32 vCPUs (AMD EPYC).", "VASP, rev-vdW-DF2 single point with band energies (24 atoms, 4×4×4 k-mesh, bands at 106 k-points): 24 min on 32 vCPUs (AMD EPYC).", "Together these used 29 vCPU-hours."]}}